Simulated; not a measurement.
{"formula": "Sc3RhIr2Sn3", "space_group": "P-62m", "property": "Bader charges", "method": {"name": "r²SCAN, with Bader's analysis of the density", "program": "our DFT code", "known_error": "In our tests on over 100 crystals, our DFT code's and VASP's mean charges of an element differed by 0.01 e in the median, and by about 0.3 e at most, in perchlorates, where our DFT code's match a calculation with all the electrons."}, "notes": ["A Bader charge is not an oxidation state: in a salt it's usually smaller, and in an alloy it also counts how the atoms share the space.", "Our own script averages the atoms' charges, and gives any maximum of the density on a bond between two like atoms of a non-metal or metalloid to those atoms.", "Electrons between the atoms, as in an electride, count as an atom's unless the density has a maximum there.", "The values leave out spin–orbit coupling."], "values": {"mean_charges_e": {"Sc": 1.61, "Rh": -1.22, "Ir": -1.83, "Sn": 0.02}, "mean_basin_volumes_Å3": {"Sc": 10.7, "Rh": 20.4, "Ir": 26.2, "Sn": 20.9}}, "structure": {"cell": {"a": 7.552, "c": 3.397}, "sites": [["Sc", "3f", 0.3965, 0, 0], ["Rh", "1a", 0, 0, 0], ["Ir", "2d", "1/3", "2/3", 0.5], ["Sn", "3g", 0.7248, 0, 0.5]], "relaxed_in": "r²SCAN", "starting_structure": "a calculated one from the Open Quantum Materials Database"}, "ground_state": {"method": "r²SCAN", "program": "our DFT code", "energy_above_hull_meV_per_atom": 0, "magnetic_order": "none"}, "run_times": {"this_property": ["Our DFT code, r²SCAN single point with Bader charges (9 atoms, 735 k-points): 35 s on 4 vCPUs (AMD EPYC)."]}}